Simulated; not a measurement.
{"formula": "Sb3Te2Se2", "space_group": "C2/m", "property": "optical response and colour of a metal", "method": {"name": "r²SCAN+rVV10", "program": "dft", "known_error": "In our tests on 21 metals, its reflectance near 633 nm missed the measured one by 4 percentage points in the median, but by 19 to 28 in copper, TiN and AuAl₂, and in an earlier test by 38 in VN."}, "notes": ["The spectrum is that of independent particles, without local fields or spin–orbit coupling. The free electrons' damping isn't calculated, but taken as 0.1 eV. The transitions between bands are smeared by 0.1 eV, and their lifetimes, which would smooth peaks and dips, are left out.", "A reflectance is a flat surface's at normal incidence, and the colour is that of its mirror reflection in daylight. They and ε are means over polarisations. The film is free-standing and has that mean ε, and the sunlight is AM1.5G. The sphere is far smaller than the wavelength, and a value for a range is a mean over photon energy.", "The lowest plasmon is taken as the first energy at which ε₁ rises through zero with an ε₂ under 2, or under 5 if that zero is sharp. The strongest peak of energy loss can lie far higher."], "values": {"unscreened_plasma_energy_of_free_electrons_eV": 4.45, "least_unscreened_plasma_energy_over_polarisations_eV": 2.86, "polarisation_of_plasmon_and_onset": "in the direction in which the crystal conducts best", "lowest_plasmon_eV": 6.36, "interband_onset_eV": null, "reflectance_percent": {"450 nm": 63, "550 nm": 61, "633 nm": 63, "650 nm": 63}, "permittivity_at_633_nm": {"ε1": 0.16, "ε2": 34}, "interband_ε2": {"0.5 eV": 22, "0.75 eV": 13, "1 eV": 12, "1.25 eV": 20, "1.5 eV": 26, "2 eV": 33, "3 eV": 19, "5 eV": 3.0}, "colour_CIELAB": {"L*": 83, "a*": 1, "b*": -1, "C*": 2}, "sunlight_absorbed_by_an_opaque_piece_percent": 40, "daylight_through_a_10_nm_film_percent": 14, "width_of_hyperbolic_range_eV": 0.2, "absorption_of_a_small_sphere_in_water_um2_per_um3": {"400 to 700 nm": 10, "700 to 1350 nm": 3.7}, "mean_interband_ε2_from_800_to_2500_nm": 18}, "structure": {"cell": {"a": 13.99, "b": 4.235, "c": 7.245, "beta": 95.04}, "sites": [["Sb", "2a", 0, 0, 0], ["Sb", "4i", 0.26, 0, 0.7555], ["Te", "4i", 0.1181, 0, 0.3861], ["Se", "4i", 0.3739, 0, 0.1003]], "relaxed_in": "r²SCAN+rVV10", "starting_structure": "a calculated one from the Alexandria database"}, "ground_state": {"method": "r²SCAN+rVV10", "program": "dft", "energy_above_hull_meV_per_atom": 80, "magnetic_order": "none"}, "notes_on_the_results": {"notes": ["The free electrons' plasma energy is 4.45 eV (5.7 at 43° from a, 4.3 along b and 2.9 at 38° from c). The plasmon is given for light polarised in the direction in which the crystal conducts best. That polarisation's ε₁ first rises through zero at 1.26 eV, but with an ε₂ of 19 that is too damped to count as a plasmon. The lowest zero that is sharp, or has little loss, is the plasmon at 6.36 eV.", "Up to 8 eV, the mean ε₂ of the transitions between bands has a local peak of 38 at 1.8 eV. For light polarised in the direction in which the crystal conducts best, the ε₂ of the transitions between bands is already over 1 at 0.3 eV, the lowest energy that is looked at, so no onset is given. A clear window, in which it stays under 1 just above the plasmon, is looked for only where the plasmon lies under 5 eV.", "At 633 nm, by axis, ε is −9.5 + 34i at 47° from a, −1.4 + 31i along b and 11 + 37i at 42° from c. Depending on the polarisation, the reflectance runs from 60 to 67%, a contrast of 7 points.", "The absorption of a small sphere of it in water has no strong, clear peak between 0.5 and 5 eV, but rises to 176 μm² per μm³ by 5 eV. The sphere's plasmon needs ε₁ near −3.5 and a small ε₂.", "From 0.80 eV to 1.00 eV the crystal is hyperbolic: ε₁ is negative for one polarisation and positive for another, and in both larger in size than ε₂. The loss matters least at 0.91 eV, where ε is −25 + 15i at 39° from a and 18 + 11i at 34° from c. Its lower end is set by the positive ε₁, and just beyond it ε is 12 + 12i at 36° from c. Its upper end is set by the negative ε₁, and just beyond it ε is −14 + 15i at 39° from a."]}, "run_times": {"this_property": ["r²SCAN+rVV10 single point with independent-particle optics (7 atoms, 288 k-points, 58 empty bands): 21 min on 16 vCPUs (AMD EPYC)."]}}